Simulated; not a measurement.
{"formula": "K5Co2O4", "space_group": "P-1", "property": "magnetic ground state among collinear orders", "method": {"name": "r²SCAN", "program": "dft", "known_error": "On insulators without a U in our tests, it told rightly whether a magnet has a net moment or is an antiferromagnet in 124 of 135, missed measured ordered moments by 0.4 μB on average, and gave an order to 9 of 22 that really have none. Its competing phases and elements may have used any of our builds. Put on one zero, their energies agreed within 0.13 meV per atom in nine of ten, but about one magnetic run in fifty ended in another state."}, "notes": ["The moments are spins alone, and a site's is that within a sphere whose radius is about 0.4 of its atom's shortest bond.", "A label such as Co1 counts that element's sites, in the structure's order.", "r²SCAN puts the magnetic metals Cr, Fe and Co too low in energy beside many of their compounds, so this crystal's energy above the hull may be too high."], "caution": "Some of these results are doubtful; see the notes after them.", "structure": {"cell": {"a": 6.636, "b": 8.851, "c": 9.191, "alpha": 61.67, "beta": 89.86, "gamma": 71.73}, "sites": [["K", "2i", 0.0998, 0.0637, 0.2208], ["K", "2i", 0.1044, 0.6654, 0.2208], ["K", "2i", 0.2658, 0.4517, 0.9756], ["K", "2i", 0.374, 0.3381, 0.6157], ["K", "2i", 0.3874, 0.848, 0.6374], ["Co", "2i", 0.0166, 0.7106, 0.5753], ["Co", "2i", 0.3851, 0.9244, 0.9679], ["O", "2i", 0.1861, 0.3053, 0.3005], ["O", "2i", 0.2383, 0.7117, 0.4703], ["O", "2i", 0.3122, 0.758, 0.9531], ["O", "2i", 0.3056, 0.1516, 0.9453]], "relaxed_in": "r²SCAN", "starting_structure": "a guess, made by putting other elements into another crystal's structure, and relaxing or resizing it with learned potentials"}, "values": {"magnetic_order": "antiferromagnetic", "kind_of_order_is_decided_in_this_method": true, "net_moment_μB_per_formula_unit": 0.0, "site_moments_μB": {"Co1": [1.67, -1.67], "Co2": [2.13, -2.13], "O1": [0.12, -0.12], "O2": [0.12, -0.12], "O3": [0.23, -0.23], "O4": [0.05, -0.05]}, "list_of_orders": [{"order": "the ground state's order (spins opposed in all of the Co2–Co2 pairs at 2.68 Å, all of the Co1–Co1 pairs at 4.57 Å, all at 4.60 Å and all of the Co2–Co2 pairs at 4.98 Å)", "energy_meV_per_magnetic_atom": -31}, {"order": "spins opposed in all of the Co2–Co2 pairs at 2.68 Å, all of the Co1–Co1 pairs at 4.57 Å, none at 4.60 Å and all of the Co2–Co2 pairs at 4.98 Å", "energy_meV_per_magnetic_atom": -30}, {"order": "spins opposed in all of the Co2–Co2 pairs at 2.68 Å, all of the Co1–Co1 pairs at 4.57 Å, all at 4.60 Å and none of the Co2–Co2 pairs at 4.98 Å", "energy_meV_per_magnetic_atom": -30}, {"order": "parallel spins", "energy_meV_per_magnetic_atom": 0}]}, "ground_state": {"method": "r²SCAN", "program": "dft", "energy_above_hull_meV_per_atom": 3}, "notes_on_the_results": {"notes": ["By their coarse meshes of k-points, the list's energies can be several meV off.", "Spins are opposed in all of the Co2–Co2 pairs at 2.55 Å. The spins form alternating (111) layers, 2.2 to 3.1 Å apart.", "This is the lowest state found from 40 collinear starts. The list's distances and energies, per Co, are from rougher runs with fewer k-points, on the structure relaxed from parallel spins. With the two compared states relaxed and with the full k-points, this state lies 45 meV per Co below parallel spins. The list leaves out further states, from −30 up.", "Without a U, the gap in r²SCAN of a compound with moments on an open d shell can be several times too narrow."]}}